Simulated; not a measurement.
{"material": "amorphous SiO₂/largely crystalline HfO₂ with an oxide layer of 75% Ge and 25% Y", "family": "dipole layers between amorphous silica and largely crystalline hafnia", "design": {"dopant": "Ge", "codopant": "Y", "share": 25}, "added_cations_1e14_per_cm2": {"Ge": 5.44, "Y": 1.81}, "method": "Learned potentials made this structure. NEP89 quenched the two films, and PET-MAD relaxed them, and then, with every mass set to 25 u, melted the middle of the stack at 5000 K, held it at 3200 K for 4.5 ps, cooled it to 1400 K in 9 ps and then to 100 K, and relaxed it. r²SCAN at 500 eV (PAW, Γ point, dipole correction) then relaxed it for up to 12 steps, towards 0.12 eV/Å. Atoms tagged 0 stayed where the potentials put them, and those tagged 2 moved as one body. The undoped stacks' and crystalline oxides' values were calculated beforehand in the DFT code, with the same PAW files. A threshold shift is the vacuum step of a blank, which is the same stack with a layer of HfO₂, less this stack's.", "check_against_measurements": "This method missed its check: for six elements, differences between mean shifts were 0.32 V off, where 0.25 was allowed and predicting no change gives 0.44. That supports a large change's direction, and not its size. The other quantities are unchecked. No measured shift was compared for Ge. Measured with Y alone, in other stacks: −0.14 V for 0.1 nm of its oxide, and −0.22 V for 0.7 nm (Zheng et al., IEEE Transactions on Electron Devices, 2022).", "limits": "There is no silicon channel, gate metal or fixed charge, and the layer was put at the interface by hand. The potentials have no explicit long-range electrostatics. PET-MAD's energies favour large dipoles more than r²SCAN's do, so it probably exaggerates differences between layers. The slab's free faces can set its gap. The melt's height is fixed by an assumed volume for each oxide, which the added thickness mostly repeats.", "note": "This is one small glass. Its step scatters from glass to glass by 0.6 to 1.2 V, depending on the layer, so only the mean of many is a prediction. A state's shares are as the DFT code divides it among the atoms, and another division would give other shares.", "zero_of_the_shifts": "The blank only adds HfO₂ to HfO₂, which should shift nothing, yet its vacuum step lies 0.26 ± 0.05 V from that of the stack with no layer, for an unknown cause. So the zero of these shifts is unsure by about that much, and those from the blank were mostly more negative than the measured ones. This layer's mean shift is negative from the blank and positive from the stack with no layer, so the calculation doesn't show which way it moves a threshold.", "threshold_shift_of_all_cells_V": {"mean": -0.084, "standard_error": 0.071, "cells": 126, "mean_from_the_stack_with_no_layer": 0.177}, "r2SCAN": {"vacuum_step_hafnia_less_silica_eV": -0.66, "slab_gap_eV": 3.39, "highest_filled_state_shares": {"O": 0.94, "Si": 0.0, "Hf": 0.05, "Y": 0.01, "Ge": 0.0}, "lowest_empty_state_shares": {"O": 0.6, "Si": 0.02, "Hf": 0.09, "Y": 0.0, "Ge": 0.29}, "threshold_shift_V": -0.087, "largest_force_left_eV_per_angstrom": 0.309, "dopants": {"Ge": {"effective_coordination_number": 4.2, "oxygen_bond_angstrom": 1.793, "share_of_its_oxygens_on_Si": 0.05, "share_of_its_oxygens_on_Hf": 0.74}, "Y": {"effective_coordination_number": 5.24, "oxygen_bond_angstrom": 2.231, "share_of_its_oxygens_on_Si": 0.17, "share_of_its_oxygens_on_Hf": 0.83}}, "Si_O_Si_bridges": 45, "oxygens_on_one_Si": 6, "O_O_bonds": 0}, "structure_from_the_learned_potentials": {"cell_angstrom": [10.5, 10.5, 29.0], "elements": "O Si Si O Si Si O O O O O O O O Si Si O Si O O Si O Si O O O O O O O O O Si Si Si Si O Si O O O O O O O O O Si Si Si O O Si O Si Si Si O O Si O Si O O O O O O O O Si O O O O Hf O Hf Hf O O Hf O O Hf O O O O O O O O O Hf O O O O Hf Hf O Hf Hf Hf O O Hf O Hf O O Hf Hf Hf O Hf O Hf Hf O Hf O O O O O O O O O O O O Hf O O Hf O O Hf Hf O O O Y Ge O O Ge Y O O O Ge O O Ge O O O Ge O O O Ge O", "tags": "00111101010010011110101010000111100000111001111110000100010111100000100121211221211121122222111212121221122221222221121211111112212111122221121211111111111111111111111", "positions_angstrom": [[3.792, 8.636, 7.618], [7.759, 6.128, 5.886], [9.806, 0.946, 9.26], [5.698, 9.278, 12.166], [10.497, 8.692, 8.863], [1.598, 10.199, 10.757], [2.529, 9.743, 5.689], [3.946, 5.12, 9.783], [0.84, 8.974, 7.493], [9.699, 7.3, 9.013], [9.82, 1.981, 8.021], [0.315, 0.647, 6.001], [0.99, 8.823, 10.153], [5.934, 2.507, 5.595], [5.158, 8.145, 8.36], [5.912, 0.354, 11.855], [8.147, 3.28, 11.799], [3.173, 1.268, 9.052], [3.606, 1.555, 15.522], [5.305, 6.587, 7.977], [0.911, 1.012, 13.296], [7.894, 6.068, 7.496], [5.757, 5.193, 12.205], [7.062, 10.428, 5.549], [6.577, 3.033, 9.623], [6.581, 5.103, 5.437], [7.075, 1.338, 7.747], [5.059, 8.904, 5.312], [7.426, 7.683, 5.476], [4.952, 8.177, 9.974], [3.225, 8.215, 12.259], [6.067, 0.554, 10.247], [7.596, 4.018, 10.414], [0.003, 4.905, 6.024], [1.467, 10.311, 6.774], [2.9, 5.617, 5.818], [6.392, 8.9, 7.617], [5.436, 4.038, 5.903], [4.598, 3.972, 11.935], [7.362, 0.815, 12.49], [8.7, 1.406, 10.313], [0.161, 3.307, 5.871], [8.515, 2.015, 5.698], [6.703, 5.265, 10.913], [1.466, 10.329, 12.359], [0.682, 0.919, 10.121], [3.032, 2.678, 9.924], [8.58, 1.691, 11.892], [6.102, 1.592, 9.007], [7.073, 1.446, 6.129], [10.377, 5.223, 7.623], [4.625, 1.343, 8.327], [3.629, 8.592, 5.983], [8.784, 4.745, 9.592], [6.535, 8.962, 5.978], [9.963, 1.967, 6.401], [4.356, 5.309, 8.242], [2.028, 4.551, 11.646], [9.2, 5.596, 5.303], [3.315, 4.029, 10.803], [3.068, 0.068, 10.167], [4.666, 8.145, 11.593], [9.432, 9.922, 8.859], [1.372, 5.433, 5.35], [4.016, 4.548, 5.231], [2.956, 5.472, 7.444], [5.168, 4.098, 7.518], [2.117, 0.875, 7.848], [3.285, 4.377, 14.171], [3.246, 7.139, 5.411], [9.157, 5.873, 8.476], [4.725, 1.234, 12.51], [4.258, 7.523, 23.769], [0.868, 0.497, 14.842], [0.761, 10.338, 23.724], [5.993, 10.356, 19.662], [5.91, 0.424, 16.476], [0.76, 3.718, 22.234], [4.261, 8.969, 22.247], [9.867, 3.86, 13.826], [6.012, 5.133, 21.752], [10.335, 6.449, 16.232], [7.748, 9.255, 20.124], [5.066, 6.654, 12.326], [4.26, 3.717, 22.236], [0.919, 2.945, 16.387], [1.158, 6.019, 14.55], [6.012, 10.382, 21.762], [0.76, 5.083, 23.709], [7.758, 10.337, 23.723], [7.762, 5.084, 23.709], [2.51, 5.131, 21.753], [7.783, 3.976, 20.03], [8.042, 2.648, 16.248], [4.212, 2.57, 13.891], [7.758, 2.279, 23.765], [8.51, 9.535, 17.768], [7.758, 7.524, 23.767], [3.672, 9.468, 17.208], [6.009, 6.379, 23.339], [7.606, 7.8, 18.487], [4.258, 2.277, 23.767], [0.76, 8.971, 22.249], [1.304, 4.262, 13.516], [6.071, 5.268, 19.587], [2.511, 2.603, 21.952], [9.51, 7.856, 21.957], [7.76, 8.97, 22.248], [9.509, 10.383, 21.767], [2.272, 5.933, 19.654], [6.009, 7.856, 21.956], [2.509, 10.384, 21.764], [9.509, 6.378, 23.339], [9.508, 1.136, 23.348], [2.51, 6.379, 23.339], [0.651, 9.637, 19.86], [8.193, 2.872, 18.408], [0.76, 2.279, 23.763], [9.397, 0.046, 19.464], [6.009, 1.132, 23.346], [7.606, 6.57, 20.025], [2.48, 9.656, 19.075], [4.317, 6.307, 19.41], [6.282, 6.434, 17.807], [2.965, 3.692, 17.914], [10.39, 0.31, 17.182], [4.166, 9.452, 20.131], [9.509, 2.604, 21.953], [4.264, 10.335, 23.721], [6.556, 4.888, 13.55], [4.261, 5.083, 23.709], [1.056, 4.144, 19.767], [9.801, 1.906, 19.146], [8.688, 5.622, 15.559], [4.47, 7.548, 17.665], [9.511, 5.131, 21.751], [6.008, 2.604, 21.953], [7.759, 3.718, 22.234], [2.51, 7.857, 21.957], [4.467, 3.804, 20.182], [8.089, 4.094, 14.598], [2.51, 1.134, 23.347], [9.679, 4.194, 17.898], [0.76, 7.524, 23.768], [4.127, 7.083, 15.835], [3.255, 6.745, 14.011], [1.032, 3.867, 17.948], [10.114, 8.342, 15.609], [1.273, 5.628, 17.62], [1.179, 1.232, 16.417], [9.633, 5.65, 19.65], [1.954, 2.274, 13.329], [6.228, 2.462, 14.498], [7.392, 1.17, 19.174], [4.169, 0.594, 16.875], [2.328, 0.867, 17.695], [8.268, 0.095, 15.111], [4.394, 3.05, 18.628], [0.779, 6.837, 20.338], [9.345, 7.02, 17.897], [2.533, 7.778, 18.541], [9.34, 9.747, 16.23], [5.911, 8.93, 18.27], [9.921, 1.406, 12.743], [5.979, 3.668, 18.117], [7.06, 1.311, 15.557], [4.606, 1.265, 18.587]]}, "structure_after_r2SCAN": {"cell_angstrom": [10.5, 10.5, 29.0], "elements": "O Si Si O Si Si O O O O O O O O Si Si O Si O O Si O Si O O O O O O O O O Si Si Si Si O Si O O O O O O O O O Si Si Si O O Si O Si Si Si O O Si O Si O O O O O O O O Si O O O O Hf O Hf Hf O O Hf O O Hf O O O O O O O O O Hf O O O O Hf Hf O Hf Hf Hf O O Hf O Hf O O Hf Hf Hf O Hf O Hf Hf O Hf O O O O O O O O O O O O Hf O O Hf O O Hf Hf O O O Y Ge O O Ge Y O O O Ge O O Ge O O O Ge O O O Ge O", "tags": "00111101010010011110101010000111100000111001111110000100010111100000100121211221211121122222111212121221122221222221121211111112212111122221121211111111111111111111111", "positions_angstrom": [[3.792, 8.636, 7.618], [7.759, 6.128, 5.886], [9.794, 0.958, 9.272], [5.615, 9.379, 12.17], [10.488, 8.708, 8.866], [1.602, 10.201, 10.79], [2.529, 9.743, 5.689], [3.897, 5.18, 9.762], [0.84, 8.974, 7.493], [9.7, 7.307, 9.0], [9.82, 1.981, 8.021], [0.315, 0.647, 6.001], [0.968, 8.842, 10.163], [5.934, 2.507, 5.595], [5.158, 8.145, 8.36], [5.851, 0.452, 11.859], [8.008, 3.364, 11.763], [3.162, 1.283, 9.043], [3.354, 1.884, 15.439], [5.305, 6.587, 7.977], [0.875, 1.193, 13.217], [7.894, 6.068, 7.496], [5.6, 5.349, 12.053], [7.062, 10.428, 5.549], [6.532, 3.078, 9.57], [6.581, 5.103, 5.437], [7.075, 1.338, 7.747], [5.059, 8.904, 5.312], [7.426, 7.683, 5.476], [4.984, 8.278, 9.941], [3.09, 8.436, 12.043], [6.068, 0.607, 10.256], [7.502, 4.095, 10.367], [0.003, 4.905, 6.024], [1.467, 10.311, 6.774], [2.9, 5.617, 5.818], [6.392, 8.9, 7.617], [5.436, 4.038, 5.903], [4.496, 4.051, 11.852], [7.307, 0.926, 12.498], [8.662, 1.461, 10.287], [0.161, 3.307, 5.871], [8.515, 2.015, 5.698], [6.564, 5.349, 10.769], [1.404, 10.427, 12.377], [0.67, 0.912, 10.119], [2.986, 2.718, 9.86], [8.52, 1.796, 11.85], [6.095, 1.613, 8.995], [7.073, 1.446, 6.129], [10.377, 5.223, 7.623], [4.625, 1.343, 8.327], [3.629, 8.592, 5.983], [8.752, 4.784, 9.61], [6.535, 8.962, 5.978], [9.963, 1.967, 6.401], [4.356, 5.309, 8.242], [1.907, 4.633, 11.507], [9.2, 5.596, 5.303], [3.201, 4.084, 10.722], [3.06, 0.106, 10.176], [4.578, 8.303, 11.51], [9.415, 9.934, 8.859], [1.372, 5.433, 5.35], [4.016, 4.548, 5.231], [2.956, 5.472, 7.444], [5.168, 4.098, 7.518], [2.117, 0.875, 7.848], [3.199, 4.609, 14.025], [3.246, 7.139, 5.411], [9.157, 5.873, 8.476], [4.661, 1.346, 12.47], [4.19, 8.118, 23.354], [0.81, 0.827, 14.805], [0.692, 10.932, 23.309], [5.986, 10.958, 19.294], [5.866, 0.498, 15.646], [0.692, 4.312, 21.819], [4.192, 9.564, 21.832], [9.764, 4.098, 13.649], [5.944, 5.727, 21.337], [10.2, 6.802, 15.906], [7.685, 9.815, 19.692], [4.857, 6.777, 12.164], [4.191, 4.311, 21.821], [0.902, 3.282, 16.107], [1.032, 6.241, 14.278], [5.943, 10.977, 21.347], [0.691, 5.678, 23.294], [7.689, 10.931, 23.308], [7.694, 5.679, 23.294], [2.442, 5.726, 21.338], [7.751, 4.562, 19.609], [7.965, 2.948, 15.966], [4.133, 2.821, 13.723], [7.689, 2.874, 23.35], [8.561, 10.138, 17.342], [7.689, 8.118, 23.352], [3.429, 10.038, 16.874], [5.94, 6.974, 22.924], [7.528, 8.414, 18.05], [4.189, 2.872, 23.352], [0.692, 9.566, 21.834], [1.2, 4.427, 13.41], [6.017, 5.854, 19.16], [2.442, 3.197, 21.537], [9.442, 8.451, 21.542], [7.691, 9.565, 21.833], [9.44, 10.978, 21.352], [2.192, 6.502, 19.27], [5.94, 8.451, 21.541], [2.44, 10.978, 21.35], [9.44, 6.972, 22.924], [9.44, 1.73, 22.933], [2.441, 6.973, 22.924], [0.545, 10.083, 19.672], [8.181, 3.405, 18.03], [0.691, 2.874, 23.349], [9.398, 0.588, 19.071], [5.94, 1.726, 22.931], [7.531, 7.171, 19.588], [2.344, 10.271, 18.859], [4.26, 6.872, 19.092], [6.167, 7.073, 17.425], [2.958, 4.3, 17.45], [10.844, 0.401, 17.096], [4.149, 10.076, 19.72], [9.44, 3.199, 21.538], [4.195, 10.93, 23.306], [6.423, 5.165, 13.385], [4.192, 5.677, 23.294], [0.983, 4.66, 19.374], [9.837, 2.42, 18.576], [8.521, 6.045, 15.182], [4.342, 8.155, 17.39], [9.442, 5.726, 21.336], [5.939, 3.198, 21.538], [7.69, 4.313, 21.82], [2.442, 8.452, 21.542], [4.448, 4.271, 19.726], [7.98, 4.419, 14.383], [2.441, 1.728, 22.932], [9.642, 4.767, 17.406], [0.691, 8.118, 23.353], [3.926, 7.56, 15.615], [3.084, 6.992, 13.858], [1.003, 4.354, 17.58], [10.188, 8.698, 15.248], [1.217, 6.142, 17.256], [1.49, 1.632, 16.344], [9.54, 6.21, 19.241], [1.935, 2.438, 13.166], [6.137, 2.775, 14.294], [7.449, 1.748, 18.898], [4.401, 0.898, 16.495], [2.332, 1.603, 17.922], [8.539, 0.548, 14.824], [4.392, 3.625, 18.112], [0.677, 7.341, 19.961], [9.231, 7.558, 17.49], [2.452, 8.351, 18.276], [9.67, 10.202, 15.921], [5.833, 9.606, 17.821], [9.904, 1.592, 12.634], [5.974, 4.31, 17.651], [7.147, 1.557, 15.152], [4.918, 1.864, 17.929]]}, "run_times": ["melt and quench of 2 cells with the learned potential PET-MAD, 64 runs (167 atoms): 2,322 to 6,673 s each on 4 vCPUs (AMD EPYC, Intel Xeon).", "r²SCAN relaxation, 127 runs (167 atoms): 107 to 737 s each on 16 vCPUs (AMD EPYC, Intel Xeon).", "HSE06 single point, 4 runs (167 atoms): 471 to 529 s each on 16 vCPUs (AMD EPYC)."]}